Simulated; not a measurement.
{"formula": "TaFe2", "space_group": "P6_3/mmc", "property": "relaxed structure and ground state", "method": {"name": "optB86b-vdW", "program": "VASP 6.6.1", "in_general": "The crystal is relaxed with density functional theory in VASP, a plane-wave PAW code, using optB86b-vdW, a nonlocal van der Waals functional, with spin. DFT starts from a learned potential's guess (PET-MAD or PET-OMat) where that lies near the starting structure, and from the starting structure too where the guess goes far. A few collinear magnetic orders are tried wherever a moment survives, and the relaxation keeps the starting symmetry unless such an order lowers it. All this is at 0 K, for perfectly ordered crystals, without zero-point energy, spin–orbit coupling or a Hubbard U. VASP gives the energies, forces and stresses, and our own optimiser moves the atoms and the cell, with the stress corrected for the finite cutoff.", "caveats": ["This functional's exchange is a GGA's, which makes a magnetic insulator's gap far too narrow, or closes it. In our test rev-vdW-DF2 gave NiCl₂ 1.0 eV, where HSE06 gave 4.2."]}, "notes": ["This functional's exchange is a GGA's, which makes a magnetic insulator's gap far too narrow, or closes it. In our test rev-vdW-DF2 gave NiCl₂ 1.0 eV, where HSE06 gave 4.2."], "structure": {"cell": {"a": 4.722, "c": 7.792}, "sites": [["Ta", "4f", "1/3", "2/3", 0.0664], ["Fe", "2a", 0, 0, 0], ["Fe", "6h", 0.8291, 0.6582, 0.25]], "relaxed_in": "optB86b-vdW", "starting_structure": "a calculated one from the Materials Project", "before_relaxation": {"space_group": "P6_3/mmc", "cell": {"a": 4.865, "c": 7.906}, "sites": [["Ta", "4f", "1/3", "2/3", 0.0577], ["Fe", "2a", 0, 0, 0], ["Fe", "6h", 0.8307, 0.6614, 0.25]]}}, "values": {"volume_Å3_per_atom": 12.54, "density_g_per_cm3": 12.92, "band_gap_eV": 0.0, "magnetic_order": "ferrimagnetic", "net_spin_moment_μB_per_formula_unit": 0.44, "largest_atomic_spin_moment_μB": 1.06}, "notes_on_the_results": {"notes": ["Relaxed TaFe₂: space group P6_3/mmc, 12 atoms in the primitive cell, 12.54 Å³ per atom, 12.92 g/cm³", "Neighbours: Ta has 12 Fe (6 at 2.76, 3 at 2.78 and 3 at 2.80 Å) and 4 Ta (1 at 2.86 and 3 at 2.92 Å). Fe1 has 6 Fe at 2.40 Å and 6 Ta at 2.78 Å [icosahedron]. Fe2 has 6 Fe (2 at 2.30, 2 at 2.40 and 2 at 2.42 Å) and 6 Ta (4 at 2.76 and 2 at 2.80 Å) [icosahedron].", "Elemental Fe couldn't be calculated in optB86b-vdW, so there is no formation energy.", "Magnetism: undecided, since the lowest states are too close to rank with confidence. One has opposed spins and no net moment, and the results here are for another, which is ferrimagnetic, with a net moment of 0.44 μB per formula unit (μ₀M = 0.136 T). Spins are parallel out to 2.30 Å, and opposed in all of the Fe1–Fe2 pairs at 2.40 Å and in none of the Fe2–Fe2 pairs at 2.42 Å. The moments within atomic spheres, whose radii are about 0.4 of each atom's shortest bond and so grow with it, are Ta −0.08, Fe1 −1.06, Fe2 0.73 μB.", "This is the lowest state found from 30 collinear starts. On the structure relaxed from parallel spins, rougher runs with fewer k-points give the states these energies in meV per Fe, by the share of pairs that are opposed: this order (none of Fe2–Fe2 at 2.30 Å, all of Fe1–Fe2 at 2.40 Å and none of Fe2–Fe2 at 4.14 Å), 0; none of Fe2–Fe2 at 2.30 Å and all at 4.14 Å (1.1 μB on only 3/4 of the Fe), +2.6; none of Fe2–Fe2 at 2.30 Å, 1/3 of Fe1–Fe2 at 2.40 Å and 2/3 of Fe2–Fe2 at 4.14 Å, +6.3. Some spins of a parallel start turned over by themselves, so there is no relaxed parallel state to compare with. The list leaves out further states, from +7.6 up.", "Band gap (optB86b-vdW): none, so it is a metal. The density of states at the Fermi level, averaged over about 0.1 eV, is 0.95 per eV per atom. Its spin polarisation is 9%, in favour of the majority spin."]}, "run_times": {"this_calculation": ["VASP, optB86b-vdW single point, 33 runs (12 atoms): from 3.1 min (196 k-points, light settings) to 23 min (196 k-points, spin-polarised, light settings) on 16 vCPUs, summing to 5.0 h.", "VASP, optB86b-vdW single point, 5 runs (24 atoms, spin-polarised): from 18 min to 2.0 h (both of those: 96 k-points, light settings) on 32 vCPUs, summing to 4.4 h.", "The learned potential PET-OMat, finite-difference Hessian to precondition DFT's relaxation, 10 runs: from 6 s (12 atoms) to 17 s (24 atoms) on 4 vCPUs (AMD EPYC), summing to 1.9 min.", "VASP, optB86b-vdW relaxation, 8 runs (12 atoms, spin-polarised): from 18 min to 58 min (both of those: 196 k-points, 5 steps) on 16 vCPUs, summing to 4.2 h.", "VASP, optB86b-vdW relaxation, 2 runs (24 atoms, 72 k-points, spin-polarised): 1.7 h (7 steps) and 2.1 h (10 steps) on 32 vCPUs (AMD EPYC).", "VASP, optB86b-vdW single point with band energies (12 atoms, 405 k-points, bands at 88 k-points, spin-polarised): 15 min on 16 vCPUs (AMD EPYC).", "Together these used 413 vCPU-hours."]}}